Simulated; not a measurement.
{"formula": "CoI2", "space_group": "P-3m1", "property": "relaxed structure and ground state", "method": {"name": "PBE+U (U = 3.32 eV on Co)", "program": "dft", "in_general": "The crystal is relaxed with density functional theory in a plane-wave PAW code, using PBE+U, with spin. That is PBE, a GGA functional, with Dudarev's U of 2.4 eV on V, 2.8 eV on Cr, 3.9 eV on Mn, 3.5 eV on Fe, 3.32 eV on Co, 6.2 eV on Ni, 4.38 eV on Mo and 6.2 eV on W. DFT starts from a learned potential's guess (PET-MAD or PET-OMat) where that lies near the starting structure, and from the starting structure too where the guess goes far. A few collinear magnetic orders are tried wherever a moment survives, and the relaxation keeps the starting symmetry unless such an order, or an order of the orbitals, lowers it. All this is at 0 K, for perfectly ordered crystals, without zero-point energy, spin–orbit coupling or long-range dispersion forces. Each U acts on the metal's d orbitals, made orthogonal to its neighbours' orbitals. The values are those that Wang et al. use (2021, Sci. Rep. 11, 15496), but we refitted V's, Cr's and Fe's to measured enthalpies, since theirs act on other orbitals and are too strong on these. With a U the d electrons can settle in several states, so the DFT code searches for the lowest within the cell. Where its orbitals have less symmetry than the crystal, the atoms are free to follow.", "caveats": ["Spin–orbit coupling, which is left out, may narrow this gap. In our tests on 207 iodides, pooled over methods from PBE and r²SCAN to hybrids and G₀W₀, it took 0.2 eV off the gap in the median, and up to 0.5.", "The reference energies of O₂, F₂, Cl₂ and each metal with a U, and most values of U, were fitted to measured formation enthalpies, which may have included this crystal's."]}, "caution": "Some of these results are doubtful; see the notes after them.", "values": {"volume_Å3_per_atom": 36.76, "density_g_per_cm3": 4.71, "formation_energy_eV_per_atom": -0.222, "band_gap_eV": 1.75, "least_direct_gap_eV": 1.79, "magnetic_order": "antiferromagnetic", "net_spin_moment_μB_per_formula_unit": 0.0, "largest_atomic_spin_moment_μB": 2.55}, "structure": {"cell": {"a": 4.087, "c": 7.622}, "sites": [["Co", "1a", 0, 0, 0], ["I", "2d", "1/3", "2/3", 0.2041]], "relaxed_in": "PBE+U (U = 3.32 eV on Co)", "starting_structure": "a calculated one from the Materials Project", "before_relaxation": {"space_group": "P-3m1", "cell": {"a": 3.892, "c": 6.634}, "sites": [["Co", "1a", 0, 0, 0], ["I", "2d", "1/3", "2/3", 0.2228]]}}, "measured": ["Measured at an unlisted temperature: a = 3.960 Å and c = 6.650 Å (Wyckoff, Crystal Structures, volume 1, 1963; COD 9009100). The relaxed volume is 22.1% larger. Only the cell is compared, since that entry's coordinates are uncertain."], "notes_on_the_results": {"notes": ["Relaxed CoI₂: space group P-3m1, 3 atoms in the primitive cell, 36.76 Å³ per atom, 4.71 g/cm³", "Neighbours: Co has 6 I at 2.83 Å [CoI₆ octahedron]. I has 3 Co at 2.83 Å.", "The strongest bonds, judged by their lengths, form layers, and the shortest contact between those is I–I at 5.09 Å.", "Formation energy: −0.222 eV per atom, from Co's fitted energy and solid I₂ (space group Cmce).", "Magnetism: antiferromagnetic, with no net moment. Spins are opposed in 2/3 of the Co–Co pairs at 4.09 Å. The moments within atomic spheres, whose radii are about 0.4 of each atom's shortest bond and so grow with it, are Co ±2.55, I ±0.04 μB.", "This is the lowest state found from 11 collinear starts. On the structure relaxed from parallel spins, rougher runs with fewer k-points give the states these energies in meV per Co, by the share of Co–Co pairs that are opposed: this order (2/3 at 4.09 Å, 1/3 at 7.08 Å and all at 7.63 Å), −6.5; 2/3 at 4.09 Å, 1/3 at 7.08 Å and none at 7.63 Å, −6.5; 2/3 at 4.09 Å, 2/3 at 7.08 Å and none at 7.63 Å, −1.3; 2/3 at 4.09 Å, 2/3 at 7.08 Å and all at 7.63 Å, −1.0; parallel, 0. With each relaxed and with the full k-points, this state lies 6.6 meV per Co below parallel spins. The list leaves out further states, from −0.9 up.", "Occupations of the d shells' natural orbitals, out of 1 for each spin, with U = 3.32 eV on Co: Co, majority 1.00 × 5 and minority 0.99 × 2, 0.22, 0.21, 0.03.", "These electrons may settle in several states, and this is the lowest that a search found in this cell.", "Band gap (PBE+U): 1.75 eV, indirect. The least direct gap is 1.79 eV. That is in the zone of the magnetic cell, which is 4 times as large as the crystal's primitive cell and folds its bands. Spin–orbit coupling, which is left out, may narrow this gap. In our tests on 207 iodides, pooled over methods from PBE and r²SCAN to hybrids and G₀W₀, it took 0.2 eV off the gap in the median, and up to 0.5."], "on_the_method": {"caveats": ["Its layers, chains or molecules are all but unbound in this functional, so its volume probably depends on where the relaxation stopped."]}}, "run_times": {"this_calculation": ["PBE+U single point, 25 runs: from 2 s (3 atoms, 75 k-points, spin-polarised, light settings) to 15 s (3 atoms, 108 k-points, spin-polarised) on 4 vCPUs, summing to 3.0 min.", "PBE+U search for the lowest filling of the orbitals, 3 runs (spin-polarised, light settings): from 4 s to 10 s (both of those: 3 atoms, 36 k-points) on 4 vCPUs, summing to 19 s.", "PBE+U relaxation, 6 runs (3 atoms, spin-polarised): from 14 s (196 k-points, 4 steps) to 89 s (243 k-points, 15 steps) on 4 vCPUs, summing to 5.0 min.", "PBE+U relaxation, 2 runs (spin-polarised): 2.5 min (12 atoms, 144 k-points, 5 steps) and 2.9 min (6 atoms, 288 k-points, 9 steps) on 16 vCPUs (Intel Xeon).", "PBE+U single point with band energies, 4 runs (12 atoms, 144 k-points, spin-polarised): from 14 s (bands at 11 k-points) to 44 s (bands at 67 k-points) on 16 vCPUs, summing to 1.9 min.", "Together these used 2.5 vCPU-hours."]}}